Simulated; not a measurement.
{"formula": "Mo4Fe25", "space_group": "I-43m", "property": "magnetic moments under pressure", "method": {"name": "r²SCAN, from cells of slightly less and more volume with the shape and atoms relaxed, at 0 K", "program": "dft", "known_error": "In our tests of r²SCAN on three strongly magnetic metals, the net moment's fall with pressure was within 12% of the measured one in two of them, but three times too small in YFe₂, and in 29 crystals whose d ln m/d ln V was 1 or more, another meta-GGA found no magnetic order in half, and typically differed by a factor of two in the rest."}, "notes": ["The remaining notes are on the crystal's structure and ground state.", "r²SCAN puts the magnetic metals Cr, Fe and Co too low in energy beside many of their compounds, so one that has been made can seem unstable, most of all where that element is among its competing phases.", "r²SCAN can give a metal moments that are too large, or that the real one lacks, and can choose the wrong order."], "caution": "Some of these results are doubtful; see the notes after them.", "structure": {"cell": {"a": 8.949}, "sites": [["Mo", "8c", 0.181, 0.181, 0.181], ["Fe", "2a", 0, 0, 0], ["Fe", "24g", 0.0943, 0.0943, 0.718], ["Fe", "24g", 0.1372, 0.1372, 0.4592]], "relaxed_in": "r²SCAN", "starting_structure": "a calculated one from the Materials Project"}, "values": {"log_moment_slope_with_log_volume": 0.99, "hydrostatic_bulk_modulus_GPa": 158}, "ground_state": {"method": "r²SCAN", "program": "dft", "energy_above_hull_meV_per_atom": 137, "magnetic_order": "ferrimagnetic"}, "notes_on_the_results": {"notes": ["With 2% less and more volume (steps of 0.02 in ln V), and the shape and atoms relaxed, in the same magnetic order, the pressure changes by +3.17 and −3.13 GPa, which is a bulk modulus of 158 GPa.", "The integral of the spin density's size, which is 2.60 μB per atom, changes by −2.11% when squeezed and by +1.87% when stretched, so d ln m/d ln V is 0.99. The net moment changes by −1.364 and +1.014 μB per formula unit.", "Its elastic constants didn't settle whether the structure is mechanically stable, and these results are for it with its symmetry kept."]}, "run_times": {"this_property": ["r²SCAN relaxation in a fixed cell, 3 runs (29 atoms, 7×7×7 k-mesh, spin-polarised): from 91 s (3 steps) to 2.0 min (4 steps) on 16 vCPUs (AMD EPYC), summing to 5.1 min."]}}